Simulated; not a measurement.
{"formula": "CsRb3Ag2As2", "space_group": "Pm", "property": "refractive index and optical absorption", "method": {"name": "r²SCAN+rVV10 by independent particles, moved to HSE06's gap, without excitons, local fields, phonons or spin–orbit coupling", "program": "dft", "known_error": "In our tests on 54 crystals with direct gaps over 1.2 eV, it missed the refractive index measured below the gap by 3% on average, while Abbe numbers were about a quarter too high, and absorption near the edge was often only half the measured."}, "notes": ["The onsets share the error of HSE06's gap. In our tests on 80 compounds of Cu or Ag, HSE06 missed the measured gap by 0.35 eV on average, and was usually too narrow.", "The remaining notes are on the crystal's structure and ground state.", "The gap in r²SCAN+rVV10 is typically 20 to 30% too narrow, by our tests."], "caution": "Some of these results are doubtful; see the notes after them.", "structure": {"cell": {"a": 6.518, "b": 6.178, "c": 6.8, "beta": 105.41}, "sites": [["Cs", "1a", 0, 0, 0], ["Rb", "1a", 0.3497, 0, 0.6659], ["Rb", "1b", 0.0752, 0.5, 0.3651], ["Rb", "1b", 0.7314, 0.5, 0.7003], ["Ag", "2c", 0.5421, 0.2505, 0.1853], ["As", "1a", 0.7801, 0, 0.4431], ["As", "1b", 0.3004, 0.5, 0.9299]], "relaxed_in": "r²SCAN+rVV10", "starting_structure": "a calculated one from the Open Quantum Materials Database"}, "values": {"refractive_index_at_long_wavelengths": 2.55, "electronic_permittivity": 6.52, "refractive_index_at_589_nm": 3.21, "refractive_index_at_589_nm_by_polarisation": {"at 35° from c": 2.68, "at 51° from a": 3.34, "along b": 3.54}, "birefringence_at_long_wavelengths": 0.361, "birefringence_at_589_nm": 0.86, "abbe_number": null, "onset_of_direct_absorption_at_1_per_μm_eV": 2.04, "onset_above_band_gap_eV": 0.39, "onset_of_direct_absorption_at_10_per_μm_eV": 2.4, "direct_absorption_at_589_nm_per_μm": 2.4, "efficiency_of_an_ideal_solar_cell_0.5_μm_thick_by_direct_absorption_percent": 19.6}, "ground_state": {"method": "r²SCAN+rVV10", "program": "dft", "energy_above_hull_meV_per_atom": 5, "magnetic_order": "none"}, "notes_on_the_results": {"notes": ["Every transition is moved up by 0.35 eV, which makes the least direct gap 1.66 eV, as in HSE06. That is also its band gap.", "The transition across r²SCAN+rVV10's least direct gap, at Γ, is weak: its Kane energy 2|p|²/m is 0.16 eV, as a mean over polarisations. The first transition at that point whose mean Kane energy is 1 eV or more lies 0.41 eV higher.", "Direct absorption that is under 1 per μm, but can still matter in a thick piece, begins at the least direct gap of 1.66 eV.", "Some polarisation reaches 1 per μm at 1.93 eV, and at 2.24 eV all of them do, a spread of 0.31 eV. The first polarisation lies at 31° from c and the last perpendicular to the ab plane, 45° apart.", "Up to 9 eV, the mean ε₂, smoothed by 0.1 eV, has peaks of 11 at 3.3 eV and 6.8 at 4.8 eV.", "Light of 589 nm lies above the direct gap, so the index there is the real part of a complex one, which we haven't tested and which can change fast with the wavelength. The mean index rises by 0.7258 from 656 to 486 nm, for an Abbe number of 3.0, which doesn't count, since the crystal absorbs at or near those wavelengths.", "Sunlight (AM1.5G) offers 23.8 mA/cm² above the band gap of 1.66 eV, of which a film 500 nm thick on a mirror, with no reflection at its front, absorbs 15.8. With only the radiative loss of a perfect absorber with that gap, a film's efficiency would be 19.6%."]}, "run_times": {"this_property": ["HSE06 single point with band energies (8 atoms, 64 k-points, bands at 1 k-point): 24 s on 16 vCPUs (Intel Xeon).", "r²SCAN+rVV10 single point with independent-particle optics (8 atoms, 72 k-points, 36-point k-mesh for the optics, 98 bands, k·p interpolation between the k-points): 67 s on 4 vCPUs (Intel Xeon).", "r²SCAN+rVV10 single point with independent-particle optics (8 atoms, 72 k-points, 1 k-point for the optics, 14 empty bands): 55 s on 4 vCPUs (Intel Xeon).", "Together these used 15 vCPU-minutes."]}}